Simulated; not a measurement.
{"formula": "V3Ir2Pt", "space_group": "Imma", "property": "Bader charges", "method": {"name": "r²SCAN, with Bader's analysis of the density", "program": "our DFT code", "known_error": "In our tests on over 100 crystals, our DFT code's and VASP's mean charges of an element differed by 0.01 e in the median, and by about 0.3 e at most, in perchlorates, where our DFT code's match a calculation with all the electrons."}, "notes": ["Sites are numbered by element in the order of the structure's list, and are given only where an element's atoms differ by 0.05 e or more.", "A Bader charge is not an oxidation state: in a salt it's usually smaller, and in an alloy it also counts how the atoms share the space.", "Our own script averages the atoms' charges, and gives any maximum of the density on a bond between two like atoms of a non-metal or metalloid to those atoms.", "Electrons between the atoms, as in an electride, count as an atom's unless the density has a maximum there.", "The values leave out spin–orbit coupling.", "The remaining notes are on the crystal's structure and ground state.", "r²SCAN can give a metal moments that are too large, or that the real one lacks, and can choose the wrong order."], "values": {"mean_charges_e": {"V": 1.17, "Ir": -1.19, "Pt": -1.14}, "charges_of_unlike_sites_e": {"Ir1": -1.23, "Ir2": -1.14}, "mean_basin_volumes_Å3": {"V": 9.3, "Ir": 18.3, "Pt": 18.4}}, "structure": {"cell": {"a": 3.866, "b": 7.42, "c": 11.578}, "sites": [["V", "4a", 0, 0, 0], ["V", "8h", 0, 0.0081, 0.3355], ["Ir", "4e", 0, 0.25, 0.1652], ["Ir", "4e", 0, 0.25, 0.5029], ["Pt", "4e", 0, 0.25, 0.832]], "relaxed_in": "r²SCAN", "starting_structure": "a calculated one from the Alexandria database"}, "ground_state": {"method": "r²SCAN", "program": "our DFT code", "energy_above_hull_meV_per_atom": 32, "magnetic_order": "ferrimagnetic", "kind_of_order_is_decided_in_this_method": false}, "run_times": {"this_property": ["Our DFT code, r²SCAN single point with Bader charges (12 atoms, 540 k-points, spin-polarised): 1.9 min on 16 vCPUs (AMD EPYC)."]}}